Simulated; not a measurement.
{"formula": "Rb2Zn3(P2O7)2", "space_group": "P2_1", "property": "refractive index and optical absorption", "method": {"name": "r²SCAN by independent particles, moved to HSE06's gap, without excitons, local fields, phonons or spin–orbit coupling", "program": "dft", "known_error": "In our tests on 54 crystals with direct gaps over 1.2 eV, it missed the refractive index measured below the gap by 3% on average, while Abbe numbers were about a quarter too high, and absorption near the edge was often only half the measured."}, "notes": ["The onsets share the error of HSE06's gap. In our tests on 19 crystals other than halides to which it gave over 6 eV, HSE06 missed the measured gap, mostly an edge of absorption, by 0.65 eV on average, and was usually too narrow.", "The remaining notes are on the crystal's structure and ground state.", "The gap in r²SCAN is typically 20 to 30% too narrow, by our tests."], "structure": {"cell": {"a": 7.206, "b": 7.232, "c": 13.242, "beta": 92.36}, "sites": [["Rb", "2a", 0.0531, 0, 0.082], ["Rb", "2a", 0.3886, 0.2571, 0.5919], ["Zn", "2a", 0.208, 0.6339, 0.2369], ["Zn", "2a", 0.2087, 0.7519, 0.5976], ["Zn", "2a", 0.4522, 0.6637, 0.8862], ["P", "2a", 0.1121, 0.9773, 0.3922], ["P", "2a", 0.1656, 0.9653, 0.8087], ["P", "2a", 0.3644, 0.2674, 0.3161], ["P", "2a", 0.4344, 0.2396, 0.8882], ["O", "2a", 0.0045, 0.0699, 0.8528], ["O", "2a", 0.0859, 0.5159, 0.5774], ["O", "2a", 0.1217, 0.864, 0.2969], ["O", "2a", 0.1255, 0.9192, 0.6985], ["O", "2a", 0.1867, 0.183, 0.3693], ["O", "2a", 0.2229, 0.8037, 0.8765], ["O", "2a", 0.2375, 0.9039, 0.4783], ["O", "2a", 0.3423, 0.101, 0.8045], ["O", "2a", 0.3382, 0.4231, 0.8671], ["O", "2a", 0.3441, 0.4755, 0.3315], ["O", "2a", 0.3502, 0.2128, 0.2055], ["O", "2a", 0.3609, 0.7415, 0.1333], ["O", "2a", 0.3928, 0.1606, 0.991], ["O", "2a", 0.469, 0.6854, 0.6257]], "relaxed_in": "r²SCAN", "starting_structure": "a measured one from the Crystallography Open Database"}, "values": {"refractive_index_at_long_wavelengths": 1.56, "electronic_permittivity": 2.42, "refractive_index_at_589_nm": 1.57, "birefringence_at_long_wavelengths": 0.007, "birefringence_at_589_nm": 0.007, "abbe_number": 76, "onset_of_direct_absorption_at_1_per_μm_eV": 7.0, "onset_above_band_gap_eV": 0.78, "onset_of_direct_absorption_at_10_per_μm_eV": 7.85, "direct_absorption_at_589_nm_per_μm": 0, "efficiency_of_an_ideal_solar_cell_0.5_μm_thick_by_direct_absorption_percent": 0.0}, "ground_state": {"method": "r²SCAN", "program": "dft", "energy_above_hull_meV_per_atom": 0, "magnetic_order": "none"}, "notes_on_the_results": {"notes": ["Every transition is moved up by 1.27 eV, which makes the least direct gap 6.24 eV, as in HSE06. The band gap in HSE06 is 6.22 eV, and without phonons nothing is absorbed between the two.", "The transition across r²SCAN's least direct gap, at Γ, is forbidden or nearly so: its Kane energy 2|p|²/m is under 0.01 eV. The first transition at that point whose mean Kane energy is 1 eV or more lies 1.12 eV higher.", "Direct absorption that is under 1 per μm, but can still matter in a thick piece, begins at the least direct gap of 6.24 eV.", "Some polarisation reaches 1 per μm at 6.92 eV, and at 7.06 eV all of them do, a spread of 0.14 eV. The first polarisation lies along b and the last at 34° from a, 90° apart.", "Up to 13 eV, the mean ε₂, smoothed by 0.1 eV, has a peak of 1.1 at 8.9 eV."]}, "run_times": {"this_property": ["HSE06 single point with band energies (46 atoms, 8 k-points, bands at 4 k-points): 53 s on 16 vCPUs (AMD EPYC).", "r²SCAN single point with independent-particle optics (46 atoms, 36 k-points, 18-point k-mesh for the optics, 302 bands, k·p interpolation between the k-points): 73 s on 16 vCPUs (AMD EPYC).", "r²SCAN single point with independent-particle optics (46 atoms, 36 k-points, 1 k-point for the optics, 89 empty bands): 54 s on 16 vCPUs (AMD EPYC).", "Together these used 48 vCPU-minutes."]}}